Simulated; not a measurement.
{"formula": "TbIr4B4", "space_group": "P4_2/n", "property": "relaxed structure and formation energy", "method": {"name": "r²SCAN", "program": "our DFT code", "known_error": "On compounds of trivalent lanthanides with 4f in the core in our tests, it missed measured volumes by 1.5% and five formation enthalpies by 0.1 eV per atom on average. Its competing phases and elements may have used one too. Put on one zero, their energies agreed within 0.13 meV per atom in nine of ten, but about one magnetic run in fifty ended in another state."}, "notes": ["A learned potential took the relaxation's first steps, and DFT finished it. No distortion of lower symmetry was looked for, except any that an order of spins or orbitals brings, so the crystal may be unstable against one.", "The values with spin–orbit coupling rest on a further run, with no atom moved. All the others leave it out. In our tests on six compounds, our DFT code and VASP differed by 0.01 eV per atom on average in the coupling's effect on the formation energy. The coupling's change in the states at the Fermi level is from a coarse mesh of k-points, which in our tests left it up to 0.06 per eV per atom off.", "The hull is built from a list of measured and predicted phases of these elements, in the same method. Most of those were relaxed by a learned potential and then loosely by DFT, which in a few left the potential's cell as it was.", "The states at the Fermi level are averaged over about 0.1 eV.", "The formation energy is relative to hcp Tb (taken without spin, though weak 5d moments would lower it by about 20 meV per atom), fcc Ir and α-rhombohedral B.", "Tb is calculated as trivalent, with its 4f electrons held in the core, so their moment and levels are left out. Its PAW file is pslibrary's, regenerated with an added f projector that was set by agreement with VASP.", "Holding 4f in the core leaves false steps in formation energy from one lanthanide to the next. The energy above the hull mostly cancels these steps. A frozen 4f shell overstates the lanthanides' contraction. In our r²SCAN tests against measured cells, insulators' volumes were typically 2% too large with Pr or Nd and 1 to 2% too small with Dy to Tm, against 0.5% too large with Y, La or Lu.", "Its values with spin–orbit coupling are our DFT code's without it, plus the changes that VASP finds in r²SCAN, since our DFT code can't add it with our PAW files that hold 4f electrons in the core."], "structure": {"origin_choice": 2, "cell": {"a": 7.604, "c": 3.962}, "sites": [["Tb", "2a", 0.25, 0.25, 0.25], ["Ir", "8g", 0.0895, 0.6408, 0.1381], ["B", "8g", 0.0273, 0.9072, 0.1399]], "relaxed_in": "r²SCAN", "before_relaxation": {"source": "a calculated one from the Materials Project", "space_group": "P4_2/n", "origin_choice": 2, "cell": {"a": 7.616, "c": 3.973}, "sites": [["Tb", "2a", 0.25, 0.25, 0.25], ["Ir", "8g", 0.0897, 0.6407, 0.1382], ["B", "8g", 0.0276, 0.9073, 0.1396]]}}, "values": {"formation_energy_eV_per_atom": -0.634, "energy_above_hull_meV_per_atom": 0, "band_gap_eV": 0.0, "states_at_fermi_level_per_eV_per_atom": 0.24, "unenhanced_sommerfeld_coefficient_mJ_per_K2_per_mol_of_atoms": 0.57, "density_g_per_cm3": 14.08, "volume_Å3_per_atom": 12.72, "magnetic_order_without_4f_moments": "none", "formation_energy_with_spin_orbit_eV_per_atom": -0.614, "band_gap_with_spin_orbit_eV": 0.0, "states_at_fermi_level_with_spin_orbit_per_eV_per_atom": 0.25, "dimensions_of_bonding": 3, "is_polar": false, "nearest_neighbours_Å": {"B–B": 1.84, "Ir–B": 2.08, "Tb–B": 2.87}, "neighbours": {"Tb": "12 B (4 at 2.87, 4 at 3.14 and 4 at 3.42 Å) and 8 Ir (4 at 3.12 and 4 at 3.24 Å)", "Ir": "4 B (2 at 2.08, 1 at 2.15 and 1 at 2.17 Å), 6 Ir (1 at 2.76, 4 at 2.88 and 1 at 2.95 Å) and 2 Tb at 3.12 and 3.24 Å", "B": "1 B at 1.84 Å, 4 Ir (2 at 2.08, 1 at 2.15 and 1 at 2.17 Å) and 3 Tb (1 at 2.87, 1 at 3.14 and 1 at 3.42 Å)"}, "shortest_distances_of_other_pairs_Å": {"Tb–Tb": 3.96}, "lowest_mixture_of_other_formulas": [{"formula": "Tb2Ir9B6", "space_group": "P6/mmm", "share_of_atoms": 0.708, "formation_energy_eV_per_atom": -0.667, "structure_is_from": "Alexandria"}, {"formula": "Tb2IrB10", "space_group": "Pbam", "share_of_atoms": 0.181, "formation_energy_eV_per_atom": -0.62, "structure_is_from": "Alexandria"}, {"formula": "IrB", "space_group": "Cmcm", "share_of_atoms": 0.111, "formation_energy_eV_per_atom": -0.26, "structure_is_by_analogy": true}], "energy_above_that_mixture_meV_per_atom": -21}, "notes_on_the_results": {"notes": ["Learned potentials relaxed some other structures of this formula and put them higher, and DFT didn't calculate them. The nearest is in space group P4_2/nmc, and is estimated to lie about 75 meV per atom higher.", "The relaxed crystal is itself among the listed phases, one from the Materials Project, and the Materials Project or the COD lists a sample in its space group.", "No lower state came from starting with parallel spins.", "Its electrons could fill whole bands, but these overlap the next by at least 1.38 eV."]}, "run_times": {"relaxation_and_ground_state": ["The learned potential PET-OMat, first guess at the structure, which DFT may not use (18 atoms): 16 s on 4 vCPUs (Intel Xeon).", "Our DFT code, r²SCAN single point, 2 runs (18 atoms): 13 s (160 k-points, light settings) and 16 s (54 k-points, spin-polarised) on 4 vCPUs (AMD EPYC).", "Our DFT code, r²SCAN single point, 3 runs (18 atoms): from 7 s (160 k-points, spin-polarised, light settings) to 14 s (400 k-points) on 16 vCPUs (AMD EPYC), summing to 30 s.", "Our DFT code, r²SCAN relaxation (18 atoms, 160 k-points, 6 steps): 14 s on 16 vCPUs (AMD EPYC).", "Our DFT code, r²SCAN single point with band energies (18 atoms, 192 k-points, bands at 152 k-points): 15 s on 16 vCPUs (AMD EPYC)."]}}